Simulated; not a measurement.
{"property": "XPS core-level shifts at a defect", "host": "α-quartz SiO₂", "formula": "SiO2", "space_group": "P3_221", "defect": "Ge on a site of Si next to a vacancy of Si", "symbol": "Ge_Si–v_Si(0)", "charge": 0, "series": ["Core-level shifts of Ge in α-quartz SiO₂", "Core-level shifts of the host's atoms around a guest on a site of Si next to a vacancy of Si in α-quartz SiO₂"], "method": "Every value is calculated by DFT, and not measured, in the plane-wave PAW program VASP 6.6.1. The cell has 144 sites, on a lattice from r²SCAN in our DFT code, with one mean-value k-point, a cutoff of 410 eV, a finer grid for the density than usual and the PAW files Ge_d_GW, O and Si_GW. The start is the lowest state of this charge in an earlier search of many sites, shapes and spins, in r²SCAN and HSE06. Its relaxation is in the meta-GGA r²SCAN, as a closed shell. That state's bonds, charges and core levels are used to choose at most three atoms, within 5.5 Å of the defect. On that structure, r²SCAN, the screened hybrid HSE06 and the GGA PBEsol give each one's binding energy as the difference of two total energies (ΔSCF), without and with a whole core hole. Its electron leaves the cell, the valence electrons relax, and the atoms and the other core electrons are held. The hole has no spin, and there is no spin–orbit coupling. Such an energy holds a constant of the PAW file, so only its shift is given, from a reference in the same supercell. Our own code aligns each cell with the perfect one by its far atoms' core levels, and takes out the potential of a charged defect's images, as Kumagai and Oba's point charges (Phys. Rev. B 89, 195205) in the crystal's calculated static permittivity. Bader charges are from critic2, with the smooth valence density summed in the whole density's basins, so they can differ from all-electron ones. The warm-ups start from neutral atoms' density, which in a charged cell draws a harmless warning from VASP's mixer (BRMIX).", "definitions": "A positive shift is to a higher binding energy. It's that between two peaks of one sample, with one Fermi level, in the limit of few defects. A defect that moves the Fermi level also moves all the peaks together, which isn't counted. A charged defect's own potential is counted, with no screening by free carriers or by a nearby defect of the other sign. The initial-state part is from the Kohn–Sham core level in the ground state, and the screening part is the rest, which is negative where the electrons screen the hole better than at the reference. The final state is the one that an SCF with a closed shell reached, and there are no satellites, widths or intensities. Few atoms lie beside a dilute defect, so a shift doesn't show that its peak could be seen. A small v is a vacancy.", "lab_check": "This method missed its lab check, whose mark was a mean miss of 25%. On 36 shifts of a host's atom with one or two known bonds changed, r²SCAN's mean miss was 0.63 eV, or 56% of the measured shifts' mean size (59% in HSE06 and 52% in PBEsol). Of the 34 that were measured at 0.3 eV or more, it gave 33 the right sign and 1 almost no shift, but it gave the smaller shift of Si–H in silicon the wrong sign. All are lines of O, C, Si, Ge or As, so no metal's line was checked, and none was measured at a lone defect in a bulk crystal. They are of the same bond at a surface, at an interface or in a film, where its strain, screening and charge differ. Our shift was too large in 13 of the 14 where our defect was charged (mostly O–H), and too small in 15 of the 22 where it was neutral. On 6 shifts between two forms of a guest, mostly in heavily doped or implanted samples, r²SCAN's mean miss was 2.55 eV (89%), with every sign right. Most of that miss is from two shifts in SiO₂ between forms of opposite charge, which it made about 2.5 times too large.", "known_error": "In our tests in r²SCAN, a cell about twice as large moved 35 shifts at 16 charged defects by a mean 0.02 eV (1.5% of their mean size) and at most 0.08, and 12 shifts at 6 neutral ones by a mean 0.04 eV (6%) and at most 0.15, at a deep defect in silicon. A cutoff of 600 eV with harder PAW files for the light elements moved 20 shifts by a mean 0.01 eV (0.7%). Like atoms' core levels in the perfect cells differ by up to 0.04 eV, and mostly by under 0.01, so a shift of under 0.1 eV means little. Searching 61 defects again, with three times the random moves, found a lower state at 7 of their 183 stable charges (4%).", "notes": ["In our tests on a few gas molecules, the frozen core of this PAW file for Si made Si 2p shifts about 10% larger than all-electron ΔSCF's in PySCF with bonds to F or Cl, and about 20% with bonds to O."], "lines": [{"line": "Ge 2p", "atom": "Ge3", "which": "the defect's own Ge", "neighbours_in_r²SCAN": "4 O at 1.72 to 1.81 Å", "Bader_charge_in_r²SCAN_e": 2.55, "against": "the line of Ge_Si(0) in the same crystal", "shift_eV": {"r²SCAN": 0.26, "HSE06": 0.34, "PBEsol": 0.2}, "agreement_between_methods": "The three methods agree on the sign. They span 0.14 eV, or 52% of their mean size.", "parts_in_r²SCAN_eV": {"initial_state": 0.38, "screening": -0.12}, "alignment_and_images_included_in_r²SCAN_eV": -0.08, "reference_sites_in_r²SCAN": [{"neighbours": "4 O at 1.73 to 1.74 Å", "Bader_charge_e": 2.58}]}, {"line": "O 1s", "atom": "O1", "which": "part of the defect itself, on no site of O's own or sharing one", "neighbours_in_r²SCAN": "2 O at 1.45 to 1.46 Å", "Bader_charge_in_r²SCAN_e": -0.05, "against": "the line of O in the perfect crystal", "note": "With the hole the lowest empty level lies only 0.19 eV in r²SCAN and 0.05 eV in PBEsol above the highest filled one, at this k-point. So some charge may have fallen towards that hole, or another final state may lie close by, and this shift is less sure.", "shift_eV": {"r²SCAN": 2.96, "HSE06": 3.18, "PBEsol": 2.89}, "agreement_between_methods": "The three methods agree on the sign. They span 0.29 eV, or 10% of their mean size.", "parts_in_r²SCAN_eV": {"initial_state": 3.73, "screening": -0.77}, "alignment_and_images_included_in_r²SCAN_eV": -0.09, "reference_sites_in_r²SCAN": [{"neighbours": "2 Si at 1.61 to 1.62 Å", "Bader_charge_e": -1.63}]}, {"line": "Si 2p", "atom": "Si19", "which": "of the Si at and around the defect, the one with the largest initial-state shift, which is on or near a site of its own, 3.6 Å from the nearest part of the defect", "neighbours_in_r²SCAN": "4 O at 1.62 to 1.65 Å", "Bader_charge_in_r²SCAN_e": 3.26, "against": "the line of Si in the perfect crystal", "shift_eV": {"r²SCAN": 0.34, "HSE06": 0.34, "PBEsol": 0.32}, "agreement_between_methods": "The three methods agree on the sign. They span 0.02 eV, or 6% of their mean size.", "parts_in_r²SCAN_eV": {"initial_state": 0.38, "screening": -0.04}, "alignment_and_images_included_in_r²SCAN_eV": -0.09, "reference_sites_in_r²SCAN": [{"neighbours": "4 O at 1.61 to 1.62 Å", "Bader_charge_e": 3.26}]}], "structure_in_r²SCAN": {"shape": "One O lies between the sites, with 2 O at 1.45 to 1.46 Å. One O lies between the sites, with 1 Si at 1.67 Å and 1 Ge at 1.81 Å. One Ge lies 0.68 Å from a 4-fold site of Si, with 4 O at 1.72 to 1.81 Å. A 2-fold site of O is empty, 1.70 Å from the O, 1.89 Å from the O and 1.52 Å from the Ge. A 4-fold site of Si is empty, 1.23 Å from the O, 1.65 Å from the O and 2.70 Å from the Ge. A 2-fold site of O is empty, 2.84 Å from the O, 1.12 Å from the O and 2.92 Å from the Ge.", "largest_force_eV_per_Å": 0.02, "triplet_above_the_closed_shell_at_this_structure_and_k_point_eV": 3.21, "nearest_and_most_shifted_atoms": {"columns": "atom, x, y and z (Å from the defect's middle), Bader charge (e), and initial-state shift (eV; Ge 2p, O 1s and Si 2p) from its own site in the perfect crystal, or for one of the defect's own atoms from its reference", "rows": ["O1 -1.680 0.440 -0.046 -0.05 +3.73", "O2 0.973 -0.048 0.341 -1.42 +0.15", "Ge3 0.811 -1.303 -0.958 +2.55 +0.38", "Si4 1.846 0.021 1.758 +3.25 +0.38", "O5 -1.563 0.430 1.396 -0.80 +1.63", "O6 -1.113 1.706 -0.499 -0.80 +1.50", "O7 1.835 -2.464 -0.220 -1.47 -0.21", "O8 1.630 -0.823 -2.411 -1.45 +0.03", "O9 -0.499 -2.253 -1.774 -1.44 +0.22", "O10 1.889 1.383 2.713 -1.62 +0.17", "Si11 -3.059 0.496 2.154 +3.24 +0.22", "Si12 -2.126 2.571 -1.526 +3.24 +0.26", "O13 3.409 -0.225 1.385 -1.63 -0.14", "O14 1.355 -1.170 2.727 -1.63 -0.02", "O15 -4.067 1.040 1.032 -1.62 +0.10", "O16 -3.044 1.565 -2.381 -1.63 +0.19", "Si17 2.012 -3.856 0.524 +3.26 -0.28", "Si18 -0.582 -3.400 -2.970 +3.25 +0.37", "Si19 2.778 2.373 3.684 +3.26 +0.38"]}, "references": {"Ge_Si(0)": "One Ge lies on a 4-fold site of Si, with 4 O at 1.73 to 1.74 Å."}, "primitive_cell_Å": ["4.9192 0.0000 0.0000", "-2.4596 4.2602 0.0000", "0.0000 0.0000 5.4160"], "supercell_matrix": [[-2, 1, 0], [-2, -3, 0], [2, 1, 2]], "nearest_image_Å": 13}, "run_times": ["r²SCAN relaxation in VASP, with core levels and a triplet's single point, 2 runs (143 to 144 atoms): 1,319 to 1,355 s each on 16 vCPUs (AMD EPYC).", "r²SCAN relaxation of the perfect cell in VASP, with core levels (144 atoms): 308 s on 16 vCPUs (AMD EPYC).", "r²SCAN single point in VASP, and its Bader charges in critic2, 3 runs (143 to 144 atoms): 343 to 444 s each on 16 vCPUs (AMD EPYC).", "r²SCAN single points without a core hole and with each, in VASP, from a semilocal warm-up, 4 runs (143 to 144 atoms): 367 to 651 s each on 16 vCPUs (AMD EPYC).", "HSE06 single point without a core hole, in VASP, from a semilocal warm-up, 3 runs (143 to 144 atoms): 564 to 670 s each on 16 vCPUs (AMD EPYC, Intel Xeon).", "HSE06 single point with a core hole, in VASP, from a semilocal warm-up, 6 runs (143 to 144 atoms): 628 to 1,459 s each on 16 vCPUs (AMD EPYC, Intel Xeon).", "PBEsol single points without a core hole and with each, in VASP, from a semilocal warm-up, 4 runs (143 to 144 atoms): 124 to 336 s each on 16 vCPUs (AMD EPYC).", "PBEsol single point without a core hole, in VASP, from a semilocal warm-up (144 atoms): 79 s on 16 vCPUs (Intel Xeon)."]}